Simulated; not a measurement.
{"formula": "Pt2AuIn", "space_group": "I4/mmm", "property": "relaxed structure and formation energy", "method": {"name": "r²SCAN", "program": "our DFT code", "known_error": "On alloys and other crystals with few anions or none in our tests, it missed measured formation enthalpies by 0.05 eV per atom and volumes by 1.5% on average. Its competing phases and elements may have used any of our builds. Put on one zero, their energies agreed within 0.13 meV per atom in nine of ten, but about one magnetic run in fifty ended in another state."}, "notes": ["A learned potential took the relaxation's first steps, and DFT finished it. No distortion of lower symmetry was looked for, except any that an order of spins or orbitals brings, so the crystal may be unstable against one.", "The values with spin–orbit coupling rest on a further run, with no atom moved. All the others leave it out. In our tests on six compounds, our DFT code and VASP differed by 0.01 eV per atom on average in the coupling's effect on the formation energy.", "The hull is built from a list of measured and predicted phases of these elements, in the same method. Most of those were relaxed by a learned potential and then loosely by DFT, which in a few left the potential's cell as it was.", "In our tests the cohesive energies of 22 transition metals missed by 0.4 eV per atom on average, and a compound carries its elements' errors in proportion.", "The states at the Fermi level are averaged over about 0.1 eV.", "The formation energy is relative to fcc Pt, fcc Au and tetragonal In."], "caution": "Some of these results are doubtful; see the notes after them.", "values": {"formation_energy_eV_per_atom": -0.348, "energy_above_hull_meV_per_atom": 40, "cohesive_energy_eV_per_atom": 4.64, "band_gap_eV": 0.0, "states_at_fermi_level_per_eV_per_atom": 0.27, "unenhanced_sommerfeld_coefficient_mJ_per_K2_per_mol_of_atoms": 0.64, "density_g_per_cm3": 17.31, "volume_Å3_per_atom": 16.83, "magnetic_order": "none", "formation_energy_with_spin_orbit_eV_per_atom": -0.321, "band_gap_with_spin_orbit_eV": 0.0, "states_at_fermi_level_with_spin_orbit_per_eV_per_atom": 0.27, "dimensions_of_bonding": 3, "is_polar": false, "nearest_neighbours_Å": {"Pt–Au": 2.85, "Pt–In": 2.85}, "neighbours": {"Pt": "4 Au at 2.85 Å, 4 In at 2.85 Å and 4 Pt at 2.95 Å [cuboctahedron]", "Au": "8 Pt at 2.85 Å and 4 In at 2.95 Å [cuboctahedron]", "In": "8 Pt at 2.85 Å and 4 Au at 2.95 Å [cuboctahedron]"}, "lowest_mixture_of_other_formulas": [{"formula": "Pt3In2", "space_group": "P6_3/mmc", "share_of_atoms": 0.417, "formation_energy_eV_per_atom": -0.583, "structure_is_from": "the Materials Project"}, {"formula": "Pt3In", "space_group": "Pm-3m", "share_of_atoms": 0.333, "formation_energy_eV_per_atom": -0.433, "structure_is_from": "the Materials Project"}, {"formula": "Au", "share_of_atoms": 0.25}], "energy_above_that_mixture_meV_per_atom": 40}, "structure": {"cell": {"a": 4.168, "c": 7.751}, "sites": [["Pt", "4d", 0, 0.5, 0.25], ["Au", "2a", 0, 0, 0], ["In", "2b", 0, 0, 0.5]], "relaxed_in": "r²SCAN", "before_relaxation": {"source": "a calculated one from the Alexandria database", "space_group": "I4/mmm", "cell": {"a": 4.189, "c": 7.877}, "sites": [["Pt", "4d", 0, 0.5, 0.25], ["Au", "2a", 0, 0, 0], ["In", "2b", 0, 0, 0.5]]}}, "notes_on_the_results": {"notes": ["Another structure of this formula, one built by analogy with a form of Pt₂CuIn, in space group P4/mmm, lies 28 meV per atom below the crystal. That structure has a formation energy of −0.376 eV per atom and 16.8 Å³ per atom, and is listed with 4 atoms in its primitive cell. On its own mesh of k-points, that structure's gap is zero in r²SCAN.", "No lower state came from starting with parallel spins."]}, "run_times": {"relaxation_and_ground_state": ["The learned potential PET-MAD, first guess at the structure, which DFT may not use (4 atoms): 10 s on 4 vCPUs (AMD EPYC).", "Our DFT code, r²SCAN single point, 4 runs (4 atoms): from 4 s (432 k-points, light settings) to 9 s (432 k-points, spin-polarised, light settings) on 4 vCPUs (AMD EPYC), summing to 27 s.", "Our DFT code, r²SCAN relaxation (4 atoms, 600 k-points, 5 steps): 9 s on 4 vCPUs (AMD EPYC).", "Our DFT code, r²SCAN relaxation (4 atoms, 3,456 k-points, 5 steps): 16 s on 16 vCPUs (AMD EPYC).", "Our DFT code, r²SCAN single point with band energies (4 atoms, 800 k-points, bands at 301 k-points): 11 s on 4 vCPUs (AMD EPYC).", "Our DFT code, r²SCAN single point with density of states (4 atoms, 2,025 k-points): 13 s on 4 vCPUs (AMD EPYC).", "Our DFT code, r²SCAN+SOC single point with density of states (4 atoms, 2,025 k-points): 13 s on 16 vCPUs (AMD EPYC).", "Together these used 12 vCPU-minutes."]}}